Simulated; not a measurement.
{"formula": "AuTeSe", "space_group": "P3m1", "property": "orbital make-up of the electronic states", "method": {"name": "r²SCAN+rVV10, with Löwdin's projections of the states", "program": "our DFT code", "known_error": "In our tests on 61 crystals, our DFT code and VASP agreed within 0.05 eV on a centre and 1 point on a share nine times in ten, but another choice of orbitals often changes a share by 10 to 60% of itself, and typically moves a centre by 0.1 eV, or by 0.3 for an early metal's d and 0.7 for a metal's p."}, "notes": ["Our DFT code projects the states on free atoms' orbitals, made orthogonal by Löwdin's method, and our own script averages over energy, so counts and shares are approximate.", "A shell's centre is the mean energy of the middle 80% of its filled states, over all its element's atoms, and its marks are the means around their 10% and 90% points. Its count includes its share of the bonds, so a formally empty shell has one too.", "Energies are from the Fermi level, and states are counted down to −12 eV, or −17 for Te 5s, Te 5p and Se 4p. A shell may have gaps between its marks, so its centre is a mean and needn't be a level. Weight in a distant band can pull a mark far out, and the centre too.", "Densities of states are of both spins, and are converged to about 5%, except beside narrow peaks and in dips. Those at the Fermi level are averaged over about 0.1 eV, so beside a steep edge they take in its tail.", "The rest of the states lies in shells that aren't named, such as most elements' outer s, or in no orbital, as between the atoms. Most metals' empty p shells aren't projected on, so their neighbours' counts and shares take in part of that weight.", "These states are calculated without spin–orbit coupling, which would split Au 5d, Se 4p and Te 5p."], "structure": {"cell": {"a": 4.03, "c": 4.93}, "sites": [["Au", "1a", 0, 0, 0], ["Te", "1b", "1/3", "2/3", 0.3056], ["Se", "1c", "2/3", "1/3", 0.7201]], "relaxed_in": "r²SCAN+rVV10", "starting_structure": "a calculated one from the Alexandria database"}, "values": {"filled_shells": {"Au 5d": {"electrons_per_atom": 9.5, "centre_eV": -5.0, "lower_mark_eV": -6.3, "upper_mark_eV": -3.2}, "Te 5s": {"electrons_per_atom": 1.9, "centre_eV": -11.63, "lower_mark_eV": -13.1, "upper_mark_eV": -5.8}, "Te 5p": {"electrons_per_atom": 4.0, "centre_eV": -3.65, "lower_mark_eV": -6.6, "upper_mark_eV": -0.6}, "Se 4p": {"electrons_per_atom": 4.4, "centre_eV": -3.63, "lower_mark_eV": -6.5, "upper_mark_eV": -1.0}}, "states_at_the_fermi_level_per_eV_per_atom": 0.42, "mean_states_per_eV_per_atom_in_ranges_from_the_fermi_level": {"−1.5 to 0 eV": 0.44, "−0.3 to 0 eV": 0.47, "0 to 0.3 eV": 0.45, "0 to 1.5 eV": 0.52}, "shares_at_the_fermi_level_percent": {"Te 5p": 48, "Se 4p": 28, "Au 5d": 15, "Te 5s": 1, "the rest": 8}, "states_at_the_fermi_level_per_eV_per_atom_of_its_element": {"Au 5d": 0.19, "Te 5s": 0.016, "Te 5p": 0.6, "Se 4p": 0.36}}, "ground_state": {"method": "r²SCAN+rVV10", "program": "our DFT code", "energy_above_hull_meV_per_atom": 72, "magnetic_order": "none"}, "notes_on_the_results": {"notes": ["Within 1.5 eV of the Fermi level the density of states, per eV and atom and averaged over about 0.1 eV, is highest (0.61) at −0.40 eV. Within 1.5 eV of the Fermi level it is lowest (0.30) at −0.95 eV."]}, "run_times": {"this_property": ["Our DFT code, r²SCAN+rVV10 single point with density of states (3 atoms, 700 k-points, 4,693-point k-mesh for the density of states): 61 s on 4 vCPUs (Intel Xeon)."]}}